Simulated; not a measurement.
{"formula": "La2Rh4InSb3", "space_group": "P-4m2", "property": "electric field gradients and quadrupole couplings", "method": {"name": "r²SCAN", "program": "dft", "known_error": "In our tests on 74 crystals, none a known magnet or with a U, 83 quadrupole couplings lay typically 10% from the measured ones, but small ones can be far off, and in four salts with nearly degenerate d orbitals Fe's Mössbauer splittings were mostly 1.6 to 3 times too large."}, "notes": ["The gradients are for atoms at rest. Vzz is the tensor's principal value of largest size. A coupling is the size of eQVzz/h, for the isotope's tabulated quadrupole moment Q (Stone, IAEA, INDC(NDS)-0833, 2021). A site's number counts its element's sites in the structure's order.", "Spin–orbit coupling is left out, which can move the gradients at and beside In and Sb. In our tests it moved some heavy elements' by next to nothing, and Bi's in Bi₂Se₃ by over half.", "The gradients are those of the magnetic state, whose order, uneven filling of the orbitals or slight distortion can give a site a gradient or an asymmetry that the structure's symmetry forbids. Where it makes a site's atoms differ, the largest is given. An NQR line leaves out the hyperfine field of that order, which would split it.", "The remaining notes are on the crystal's structure and ground state.", "The magnetic orders were compared without spin–orbit coupling, which is strong on Rh, and can change which is lowest."], "caution": "Some of these results are doubtful; see the notes after them.", "structure": {"cell": {"a": 4.49, "c": 10.761}, "sites": [["La", "2g", 0, 0.5, 0.2484], ["Rh", "1a", 0, 0, 0], ["Rh", "1b", 0.5, 0.5, 0], ["Rh", "2g", 0, 0.5, 0.632], ["In", "1c", 0.5, 0.5, 0.5], ["Sb", "1d", 0, 0, 0.5], ["Sb", "2g", 0, 0.5, 0.8704]], "relaxed_in": "r²SCAN", "starting_structure": "a calculated one from the Alexandria database"}, "values": {"sites": {"La": {"Vzz_1e21_V_per_m2": 3.67, "asymmetry": 0.82, "isotope": "139La", "quadrupole_coupling_size_MHz": 18.3, "highest_NQR_line_MHz": 3.64}, "Rh1": {"Vzz_1e21_V_per_m2": -3.73, "asymmetry": 0.0}, "Rh2": {"Vzz_1e21_V_per_m2": -2.91, "asymmetry": 0.0}, "Rh3": {"Vzz_1e21_V_per_m2": 4.16, "asymmetry": 0.06}, "In": {"Vzz_1e21_V_per_m2": -8.19, "asymmetry": 0.0, "isotope": "115In", "quadrupole_coupling_size_MHz": 153, "highest_NQR_line_MHz": 25.5}, "Sb1": {"Vzz_1e21_V_per_m2": -8.13, "asymmetry": 0.0, "Vzz_axis": "along c", "isotope": "121Sb", "quadrupole_coupling_size_MHz": 107, "highest_NQR_line_MHz": 32.0}, "Sb2": {"Vzz_1e21_V_per_m2": -4.17, "asymmetry": 0.04, "Vzz_axis": "along c (towards a neighbouring Rh)", "isotope": "121Sb", "quadrupole_coupling_size_MHz": 54.8, "highest_NQR_line_MHz": 16.4}}}, "ground_state": {"method": "r²SCAN", "program": "dft", "energy_above_hull_meV_per_atom": 0, "magnetic_order": "ferromagnetic", "kind_of_order_is_decided_in_this_method": false}, "notes_on_the_results": {"notes": ["By Löwdin's projections, Sb1's p orbital along the axis of Vzz holds 1.20 electrons, and the two across it 1.09 each on average; Sb2's p orbital along the axis of Vzz holds 1.14 electrons, and the two across it 1.15 each on average. These counts move charge from anions to cations, so they compare only between sites with like neighbours, and to about 0.03 electron. In our tests an imbalance of under 0.2 electron followed the gradient poorly.", "At La, Rh1, Rh2, Rh3 and In, a coarser mesh of k-points may change the gradient by up to a quarter, or by 0.04 × 10²¹ V/m² where it is small.", "Where the asymmetry is near 1, Vzz's sign and axis say little.", "The remaining notes are on the crystal's structure and ground state.", "The magnetic order is undecided, since the lowest states are too close to rank with confidence. DFT often gives a metal weak moments that the real one lacks, so this one's may not be real."]}, "run_times": {"this_property": ["r²SCAN single point with electric field gradients, 2 runs (10 atoms, spin-polarised): 55 s (800 k-points) and 1.8 min (1,960 k-points) on 16 vCPUs (AMD EPYC).", "r²SCAN single point (10 atoms, 512 k-points, spin-polarised): 52 s on 16 vCPUs (AMD EPYC).", "Together these used 58 vCPU-minutes."]}}